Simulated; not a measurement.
{"formula": "Cr2C", "space_group": "Pnnm", "property": "vacancy", "of": {"defect": "Cr vacancy", "charge": 0}, "method": {"name": "r²SCAN supercell, relaxed in a fixed cell", "program": "dft", "known_error": "In 25 pure metals the vacancy's energy was 0.3 eV from the measured one on average and up to 1.1 eV off; no alloy or metallic compound was checked, and of magnetic compounds only two oxides, whose O vacancies were 0.3 and 0.9 eV too high."}, "notes": ["It is in an antiferromagnetic supercell of 72 atoms that repeats every 9.5 Å.", "The remaining notes are on the crystal's structure and ground state.", "r²SCAN puts the magnetic metals Cr, Fe and Co too low in energy beside many of their compounds, so one that has been made can seem unstable, most of all where that element is among its competing phases.", "r²SCAN can give a metal moments that are too large, or that the real one lacks, and can choose the wrong order."], "caution": "Some of these results are doubtful; see the notes after them.", "structure": {"cell": {"a": 4.53, "b": 4.77, "c": 2.941}, "sites": [["Cr", "4g", 0.2453, 0.3545, 0], ["C", "2a", 0, 0, 0]], "relaxed_in": "r²SCAN", "starting_structure": "a calculated one from the Alexandria database"}, "values": {"formation_energy_with_its_atom_put_in_its_element_eV": 2.27, "the_same_with_no_atom_moved_eV": 2.48, "element_as": "antiferromagnetic bcc Cr (space group Im-3m)", "change_of_net_moment_muB": 2.9}, "ground_state": {"method": "r²SCAN", "program": "dft", "energy_above_hull_meV_per_atom": 13, "magnetic_order": "antiferromagnetic"}, "notes_on_the_results": {"notes": ["Relaxing moves the nearest atoms: 3 C by 0.01 Å outwards on average.", "A learned potential (PET-OMat) gave DFT its first guess, and found no other low minimum by pushing the atoms around this vacancy.", "The crystal lies above a mixture that has elemental Cr, so Cr's chemical potential in it may be above the element's, which would raise the energy by as much.", "The remaining notes are on the crystal's structure and ground state.", "Another structure of this formula, one built by analogy with a form of V₂C, in space group Pbcn, lies 8 meV per atom below the crystal."]}, "run_times": {"this_property": ["The learned potential PET-OMat, relaxations of a supercell with a vacancy (71 atoms, 1 defect position): 29 s on 16 vCPUs (AMD EPYC).", "r²SCAN relaxation in a fixed cell, 2 runs (3×3×3 k-mesh, spin-polarised): 1.7 min (72 atoms, 4 steps) and 2.5 min (71 atoms, 5 steps) on 16 vCPUs (Intel Xeon).", "r²SCAN single point, 3 runs (spin-polarised): from 21 s (6 atoms, 2,304 k-points) to 9.3 min (71 atoms, 192 k-points) on 16 vCPUs (Intel Xeon), summing to 11 min.", "r²SCAN single point (6 atoms, 324 k-points, spin-polarised): 16 s on 4 vCPUs (Intel Xeon).", "Together these used 4.2 vCPU-hours.", "Its runs, timed or not, include those on the perfect crystal, but not any shared ones behind its element's energy."]}}